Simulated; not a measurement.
{"formula": "Pa2BrCl8", "space_group": "C2/m", "property": "refractive index and optical absorption", "method": {"name": "r²SCAN+rVV10 by independent particles, moved to HSE06's gap, without excitons, local fields, phonons or spin–orbit coupling", "program": "dft", "known_error": "We have no test on magnets, and in our tests on 54 other crystals with direct gaps over 1.2 eV, it missed the refractive index measured below the gap by 3% on average."}, "notes": ["Spin–orbit coupling, which is left out, splits a partly filled f shell, and may change the gap and this spectrum markedly.", "The onsets share the error of HSE06's gap. We have no test on such magnets, and in our tests on four magnetic dioxides of actinides HSE06 missed the measured gap by 0.3 eV on average.", "Coordinates of k are in the reciprocal axes of the conventional cell.", "The remaining notes are on the crystal's structure and ground state.", "Few compounds of Pa have been made, so a missing competing phase is likelier than usual.", "A partly filled 5f shell has several states in r²SCAN, and a calculation can end in one that is up to 0.1 eV per atom above the lowest, with another gap and another ranking of the magnetic orders.", "r²SCAN puts the filled 5f levels of protactinium too high and the empty ones too low, so the real gap may be much wider than r²SCAN's, as it was by 1.5 to 2 eV in our tests of three dioxides.", "r²SCAN+rVV10 can choose the wrong magnetic order, or give one to a crystal that really has none."], "caution": "Some of these results are doubtful; see the notes after them.", "values": {"refractive_index_at_long_wavelengths": 2.17, "electronic_permittivity": 4.72, "refractive_index_at_589_nm": 1.79, "refractive_index_at_589_nm_by_polarisation": {"at 25° from c": 1.5, "at 17° from a": 1.86, "along b": 1.97}, "birefringence_at_long_wavelengths": 0.839, "birefringence_at_589_nm": 0.468, "abbe_number": null, "onset_of_direct_absorption_at_1_per_μm_eV": 0.85, "onset_above_band_gap_eV": 0.01, "onset_of_direct_absorption_at_10_per_μm_eV": 0.85, "direct_absorption_at_589_nm_per_μm": 0.34, "efficiency_of_an_ideal_solar_cell_0.5_μm_thick_by_direct_absorption_percent": 11.8}, "structure": {"cell": {"a": 7.407, "b": 11.389, "c": 9.038, "beta": 81.27}, "sites": [["Pa", "4i", 0.1334, 0, 0.2837], ["Br", "2a", 0, 0, 0], ["Cl", "4i", 0.2147, 0, 0.5634], ["Cl", "4i", 0.4672, 0, 0.1885], ["Cl", "8j", 0.1206, 0.22, 0.2885]], "relaxed_in": "r²SCAN+rVV10", "starting_structure": "a calculated one from the Alexandria database"}, "ground_state": {"method": "r²SCAN+rVV10", "program": "dft", "energy_above_hull_meV_per_atom": 93, "magnetic_order": "ferromagnetic", "kind_of_order_is_decided_in_this_method": false}, "notes_on_the_results": {"notes": ["Every transition is moved up by 0.42 eV, which makes the least direct gap 0.85 eV, as in HSE06. That is also its band gap, to within 0.02 eV.", "The transition across r²SCAN+rVV10's least direct gap, at the zone-boundary point k = (0, 1, 0.5), is weak: its Kane energy 2|p|²/m is 0.11 eV, as a mean over polarisations. No transition at that point up to 3.0 eV higher has a mean Kane energy of 1 eV. But absorption is strong just above that gap, so the transition across the least direct gap doesn't describe the edge.", "Some polarisation reaches 1 per μm at 0.85 eV, and each has done so by 3.45 eV. But they don't all reach it at once until 3.78 eV.", "Up to 8 eV, the mean ε₂, smoothed by 0.1 eV, has peaks of 5.9 at 0.9 eV, 0.56 at 1.6 eV, 2.3 at 4.6 eV and 4.3 at 6.8 eV.", "Light of 589 nm lies above the direct gap, so the index there is the real part of a complex one, which we haven't tested and which can change fast with the wavelength. The mean index rises by 0.1434 from 656 to 486 nm, for an Abbe number of 5.5, which doesn't count, since the crystal absorbs at or near those wavelengths.", "Sunlight (AM1.5G) offers 52.5 mA/cm² above the band gap of 0.84 eV, of which a film 500 nm thick on a mirror, with no reflection at its front, absorbs 23.9. With only the radiative loss of a perfect absorber with that gap, a film's efficiency would be 11.8%.", "In a magnet one shift for all transitions is crude, and those within an ion's own shell, which colour many such crystals, are missing. Local fields would lower the index and the absorption most for light polarised perpendicular to its chains. With Pa, spin–orbit coupling could lower the edge by anything from almost nothing to about 1.2 eV, and no value from this spectrum is corrected for that. If p, d or f levels of Pa form a band edge, spin–orbit coupling mixes them, which can brighten a weak or forbidden transition, though not one that parity forbids, and can shrink the spread between polarisations. r²SCAN+rVV10 misplaces the f levels of Pa, so the transitions from or to them are unreliable.", "The remaining notes are on the crystal's structure and ground state.", "The crystal's relaxation moved far from the starting structure.", "The ground state's moments on protactinium are the spins alone, without the orbital moments that spin–orbit coupling brings. The real moments on protactinium, and their order, may be quite different, or they may vanish.", "The magnetic order is undecided, since the lowest states are too close to rank with confidence."]}, "run_times": {"this_property": ["HSE06 single point with band energies (11 atoms, 18 k-points, bands at 5 k-points, spin-polarised): 4.5 min on 16 vCPUs (Intel Xeon).", "PBEsol+U single point (11 atoms, 8 k-points, spin-polarised): 21 s on 4 vCPUs (Intel Xeon).", "HSE06 single point (11 atoms, 18 k-points, spin-polarised): 97 s on 16 vCPUs (Intel Xeon).", "r²SCAN+rVV10 single point with independent-particle optics, 2 runs (11 atoms, 240 k-points, spin-polarised): 67 s (1 k-point for the optics, 40 empty bands) and 22 min (89 empty bands, k·p interpolation between the k-points) on 16 vCPUs (Intel Xeon).", "Together these used 7.9 vCPU-hours."]}}